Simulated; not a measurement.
{"molecule": "MoOCl(OEt)", "what": "The cross section and rate for the ionisation of chloro(ethoxo)oxomolybdenum by electrons, with its polarisability, in the gas", "formula": "C2H5ClMoO2", "ligands": {"OEt": "ethoxo"}, "about": "Each species is calculated as one molecule in vacuum, in its lowest form found. Molecules are chosen to fill series, and some have never been made.", "series": ["The ions of MoOClX, in the gas", "The ions of MoOₙCl(OEt), in the gas"], "method": {"structure": "The lowest form found of the neutral, a triplet, from starts that the learned potential OrbMol-v2 proposed. It was relaxed in ωB97X-D3(BJ), in PySCF.", "cross_section": "The binary-encounter-Bethe (BEB) model of Kim and Rudd (Phys. Rev. A 50, 3954), a formula with no fitted constant, on the binding and kinetic energies of Hartree–Fock orbitals from PySCF 2.15.1. Those are in def2-TZVP. The level with the largest share (87%) of the orbital that ωB97X-D3(BJ)'s ion lacks is moved to ωB97M-V's vertical ionisation energy, as is any that lies above that, and the others keep Hartree–Fock's energies, which are often too deep. The rates depend strongly on those levels, so they're rougher than the peak. It's the total over all the ions that a collision gives, but leaves out excitation followed by autoionisation. Orbitals of like energies are listed together. Atoms beyond Ne have that basis uncontracted, and SBKJC core potentials, after Huo and Kim (Chem. Phys. Lett. 319, 576). Ionisation from those cores is left out.", "on_G₀W₀'s_levels": "The same sum, on ωB97X-D3(BJ)'s orbitals in that basis, with their binding energies from PySCF's G₀W₀ (density-fitted, by analytic continuation), and with no level moved. Each estimates a band of the photoelectron spectrum, without spin–orbit coupling, though beyond about 20 eV a real band often breaks up into satellites. Levels that DFT puts deeper than 40 eV only keep DFT's energies, and are marked so. A level's make-up is Löwdin's, in the free atoms' orbitals. Each spin has levels of its own, which only roughly stand for the ion's multiplets.", "dipole_and_polarisability": "ωB97M-V without its VV10 term, in PySCF, with all electrons in x2c-TZVPPall and diffuse functions. The polarisability is the electronic part alone, from the dipole in small static fields."}, "checks_against_measurements": ["On 1 measured peak cross section of a transition metal's compound, BEB on Hartree–Fock's levels is off by 0.30 Å² (2.0%), but that is too few to judge. BEB on G₀W₀'s levels is off by 9.7%.", "The rates, and the cross sections away from the peak, aren't checked.", "On 23 measured first photoelectron bands of transition metals' compounds (mostly closed shells), G₀W₀ is off by a mean of 0.25 eV (2.6%) and at most 0.7 eV, which passes the limit of 5% that was set beforehand. Their deeper levels aren't checked.", "On 16 measured polarisabilities (of hydrides, halides, three metallocenes and OsO4), ωB97M-V is off by a mean of 0.31 Å³ (3.6%), which passes the limit of 6% that was set beforehand, as do its trends. It had no case like this one, so this counts as unchecked."], "vertical_ionisation_energy_eV": {"ωB97M-V": 8.61, "PBE0-D3(BJ)": 8.46, "r²SCAN-D4": 8.15, "B2GP-PLYP-D3(BJ)": 8.21, "CCSD(T)": 8.33}, "Hartree–Fock_orbitals_[binding_eV,kinetic_eV,electrons]": [[10.6, 52.9, 1, "moved to the ionisation energy"], [11.1, 47.5, 1], [12.3, 28.9, 2], [12.4, 23.8, 1], [12.6, 37.4, 1], [12.8, 45.0, 3], [13.7, 31.1, 1], [13.9, 43.4, 2], [14.7, 41.4, 2], [15.0, 36.4, 3], [15.4, 39.9, 1], [15.5, 54.8, 1], [16.0, 58.1, 3], [17.1, 45.5, 2], [18.2, 36.4, 3], [18.2, 41.2, 1], [23.4, 40.6, 2], [28.0, 40.4, 2], [28.8, 15.7, 2], [33.1, 81.4, 1], [34.8, 84.5, 1], [36.5, 71.2, 2], [49.9, 51.8, 1], [51.0, 50.2, 1], [53.5, 49.5, 1], [55.5, 49.9, 3], [83.1, 33.1, 1], [86.3, 32.7, 1], [306.6, 435.9, 4], [560.2, 794.5, 4]], "BEB_cross_section_Å²": {"10 eV": 0.0945, "12 eV": 0.265, "15 eV": 1.32, "20 eV": 4.38, "30 eV": 9.1, "50 eV": 13.3, "70 eV": 14.5, "100 eV": 14.5, "200 eV": 12.0, "500 eV": 7.25, "1000 eV": 4.45}, "its_peak": {"eV": 83, "Å²": 14.7}, "BEB_rate_coefficient_for_Maxwellian_electrons_m³_per_s": {"kT = 2 eV": {"value": 2.4e-16, "with_the_methods'_highest_and_lowest_ionisation_energies": [2.4e-16, 2.7e-16]}, "kT = 3 eV": {"value": 2.1e-15, "with_the_methods'_highest_and_lowest_ionisation_energies": [2.1e-15, 2.3e-15]}, "kT = 5 eV": {"value": 1.5e-14, "with_the_methods'_highest_and_lowest_ionisation_energies": [1.5e-14, 1.6e-14]}, "kT = 10 eV": {"value": 9e-14, "with_the_methods'_highest_and_lowest_ionisation_energies": [9e-14, 9.1e-14]}}, "on_G₀W₀'s_levels": {"G₀W₀_levels_[binding_eV,kinetic_eV,electrons,make-up]": [[8.6, 56.4, 1, "55% Mo 4d, 23% Cl 3p"], [9.2, 46.2, 1, "62% Mo 4d"], [11.3, 34.6, 3, "64% Cl 3p, 24% O 2p"], [11.6, 46.4, 2, "45% O 2p, 32% Cl 3p"], [11.7, 38.9, 2, "40% Cl 3p, 33% O 2p"], [12.4, 36.1, 1, "35% Cl 3p, 31% Mo 4d"], [12.4, 40.3, 1, "51% Cl 3p, 33% O 2p"], [12.5, 44.8, 1, "35% O 2p, 34% Cl 3p"], [13.6, 45.7, 3, "41% O 2p, 21% C 2p"], [13.8, 41.6, 3, "29% O 2p, 25% C 2p"], [14.1, 44.0, 2, "40% O 2p, 24% C 2p"], [14.1, 54.4, 2, "49% O 2p, 20% Mo 4d"], [15.5, 43.5, 2, "44% C 2p, 34% O 2p"], [16.7, 43.4, 2, "38% O 2p, 35% C 2p"], [16.8, 31.5, 2, "52% C 2p, 22% H 1s"], [21.1, 42.3, 2, "31% C 2s, 29% H 1s"], [24.1, 15.9, 2, "91% Cl 3s"], [24.6, 42.2, 2, "50% C 2s, 26% H 1s"], [27.8, 84.3, 1, "81% O 2s"], [28.3, 84.8, 1, "81% O 2s"], [31.0, 71.1, 2, "64% O 2s"], [45.9, 50.6, 2, "98% Mo 4p", "DFT's"], [48.1, 49.8, 4, "95% Mo 4p", "DFT's"], [74.4, 33.1, 2, "97% Mo 4s", "DFT's"], [280.7, 435.5, 4, "99% C 1s", "DFT's"], [523.9, 793.8, 4, "100% O 1s", "DFT's"]], "BEB_cross_section_Å²": {"10 eV": 0.144, "12 eV": 0.553, "15 eV": 2.34, "20 eV": 6.09, "30 eV": 11.4, "50 eV": 16.0, "70 eV": 17.1, "100 eV": 16.9, "200 eV": 13.7, "500 eV": 8.22, "1000 eV": 5.02}, "its_peak": {"eV": 79, "Å²": 17.2}, "BEB_rate_coefficient_for_Maxwellian_electrons_m³_per_s": {"kT = 2 eV": 3.9e-16, "kT = 3 eV": 3.3e-15, "kT = 5 eV": 2.2e-14, "kT = 10 eV": 1.2e-13}, "agreement": "Its first level, at 8.56 eV, is 1% below ωB97M-V's vertical ionisation energy. Its peak is 17% above that on Hartree–Fock's levels, and its rate at kT = 3 eV is 55% above theirs."}, "in_ωB97M-V": {"dipole_moment_D": 3.96, "mean_polarisability_Å³": 12.9}, "atoms_in_ωB97X-D3(BJ)_Å": "Mo 0.000 0.000 0.000; O 0.684 0.379 -1.458; Cl 1.270 -1.227 1.457; C -2.443 2.305 -0.790; C -2.801 1.287 0.276; O -1.688 0.488 0.633; H -2.092 1.808 -1.699; H -3.315 2.911 -1.048; H -1.654 2.974 -0.434; H -3.597 0.622 -0.074; H -3.153 1.783 1.186", "run_times": ["ωB97X-D3(BJ) relaxations of a neutral species, with its vibrations, and its single points in four functionals and with spin–orbit coupling, and its ions at that structure, its Hartree–Fock orbitals and its dipole in small fields, in PySCF (11 atoms): 2,694 s on 8 vCPUs (AMD EPYC).", "ωB97X-D3(BJ) single points of a neutral and its cation, with the neutral's Hartree–Fock orbitals and G0W0 levels, in PySCF (11 atoms): 207 s on 4 vCPUs (Intel Xeon)."]}